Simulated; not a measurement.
{"material": "amorphous Si₇₉Al₁₅P₆ oxide", "family": "silicate glasses and oxynitrides", "design": {"base": "Si", "second": "Al", "second_percent": 15, "third": "P", "third_percent": 6, "fourth": null, "fourth_percent": 0, "nitrogen": 0}, "nominal_atomic_percent": {"Al": 5.08, "O": 66.16, "P": 2.03, "Si": 26.73}, "method": "The learned potential PET-MAD-S 1.6 cooled 6 melts of about 100 atoms (starting temperature 4200 to 4500 K) at 92 to 99 K/ps, with its pressure corrected to DFT's, to 45% of their starting temperature, and then to 300 K in a few ps. r²SCAN+rVV10 then relaxed each glass's atoms and volume at 0 K. Springs kept the hot anions from pairing. So fast a quench leaves more disorder than a real glass has, and the composition may really crystallise or unmix. VASP then calculated the cells in r²SCAN+rVV10 at one k-point, without spin. A cell counts as relaxed if no force is over 0.15 eV/Å. A learned potential proposes how the ions follow a strain or a field, and directions in which it slides are pinned. That can leave one cell's modulus a fifth too high. The moduli are Voigt's averages, an upper bound. Neighbours are counted within 1.32 times the cation's usual distance to its three nearest anions, and their means are over the cations. The mean bond length averages each kind of bond's median. The formation energy is from the elements' crystals and molecules, whose runs had their own cutoff and k-meshes, with no correction. The electrons' responses are plain r²SCAN's. The spectrum is of independent electrons on a finer mesh, with the empty bands raised by HSE06's shift. Tauc's line is fitted where α is 30,000 to 200,000 per cm, and no gap is given where it ends well below the cells' lowest transitions. The index is at 633 nm, from ε∞ in a finite field, with that spectrum's dispersion.", "check_against_measurements": {"summary": "Against measurements on dense films and bulk glasses of oxides and oxynitrides, this method's mean error, and its root-mean-square error in a change, were: density 1% low and 5% (45 cases); Young's modulus 18% low and 21% (29 cases); index 1% high and 3% (34 cases); dielectric constant κ 3% low and 37% (76 cases); Tauc gap 13% low and 23% (31 cases, and 1 with no value). Over amorphous materials of all sorts, they were 1% high and 2% for 50 bond lengths, and 1% high and 13% for 53 coordination numbers. No formation energy or thermal conductivity was compared.", "properties": {"density": {"bar": "met", "least_change_taken_as_resolved": "12%"}, "Young's modulus": {"bar": "missed, with an error in a change of 21% (23% among films), against a bar of 11% and 64% for predicting no change", "least_change_taken_as_resolved": "26%"}, "refractive index": {"bar": "missed, with an error in a change of 4.1% among films, against a bar of 3.5% and 19% for predicting no change", "least_change_taken_as_resolved": "7%"}, "dielectric constant κ": {"bar": "missed, with an error in a change of 37% (45% among films), against a bar of 15% and 90% for predicting no change", "least_change_taken_as_resolved": "57%"}, "Tauc gap": {"bar": "missed, with an error in a change of 23%, against a bar of 9% and 39% for predicting no change", "least_change_taken_as_resolved": "26%"}, "mean bond length": {"bar": "missed, with an error in a change of 2.7% among films, against a bar of 2% and 22% for predicting no change", "least_change_taken_as_resolved": "4%"}, "mean coordination number": {"bar": "missed, with an error in a change of 13% (15% among films), against a bar of 10% and 69% for predicting no change", "least_change_taken_as_resolved": "17%"}}}, "density_g_per_cm3": {"mean": 2.295, "standard_error": 0.049, "cells": 6}, "youngs_modulus_gpa": {"mean": 68.655, "standard_error": 3.682, "cells": 6}, "refractive_index": {"mean": 1.477, "standard_error": 0.016, "cells": 4}, "static_dielectric_constant": {"mean": 4.017, "standard_error": 0.16, "cells": 4}, "tauc_gap_ev": {"mean": 7.315, "standard_error": 0.059, "cells": 4}, "mean_coordination": {"mean": 4.0, "standard_error": 0.0, "cells": 6}, "mean_bond_length_angstrom": {"mean": 1.634, "standard_error": 0.003, "cells": 6}, "formation_energy_ev_per_atom": {"mean": -2.934, "standard_error": 0.005, "cells": 6}, "reuss_lower_bound_on_youngs_modulus_gpa": 62.562, "neighbours": {"Al": {"O": {"number": 4.0, "median_distance_angstrom": 1.745}}, "O": {"Al": {"number": 0.302, "median_distance_angstrom": 1.745}, "P": {"number": 0.121, "median_distance_angstrom": 1.532}, "Si": {"number": 1.622, "median_distance_angstrom": 1.621}}, "P": {"O": {"number": 4.0, "median_distance_angstrom": 1.532}}, "Si": {"O": {"number": 4.0, "median_distance_angstrom": 1.621}}}, "spectrum": {"note": "Near and below the gap it includes the defect states that so fast a quench leaves.", "photon_energy_ev": [6.3, 6.8, 7.3, 7.8, 8.3, 8.8, 9.3, 9.8, 10.3], "epsilon_2": [0.0, 0.007, 0.028, 0.072, 0.148, 0.288, 0.477, 0.722, 1.052]}, "notes_on_the_results": {"remarks": ["HSE06's highest filled and lowest empty levels at Γ, which may be a defect's, lie 6.28, 6.04, 6.46, 6.21 eV apart in the cells. It puts the six levels on each side of the gap 1.12 eV further apart, on average, than r²SCAN does.", "Tauc's line is fitted to the cells' mean r²SCAN spectrum of independent electrons, raised by that much, where α is 30,000 to 200,000 cm⁻¹. α first reaches 10,000 cm⁻¹ at 7.55 eV and 100,000 cm⁻¹ at 9.10 eV.", "The cells' own indices are 1.455, 1.525, 1.466, 1.462, and those cells' mean density is 2.280 g/cm³."]}, "run_times": ["melt and quench on the learned potential PET-MAD-S 1.6 (with VASP's single points, to correct its pressure), 6 runs (98 to 103 atoms): 7,569 to 8,200 s each on 4 vCPUs (AMD EPYC).", "r²SCAN+rVV10 relaxation in VASP, 6 runs (98 to 103 atoms): 229 to 1,292 s each on 16 vCPUs (AMD EPYC, Intel Xeon).", "r²SCAN response to a field in VASP, 4 runs (98 to 103 atoms): 896 to 1,754 s each on 16 vCPUs (AMD EPYC, Intel Xeon).", "r²SCAN+rVV10 force constants in VASP, 4 runs (98 to 103 atoms): 418 to 729 s each on 16 vCPUs (AMD EPYC, Intel Xeon).", "r²SCAN+rVV10 elastic constants in VASP, 6 runs (98 to 103 atoms): 742 to 1,332 s each on 16 vCPUs (AMD EPYC).", "HSE06 levels in VASP, 4 runs (98 to 103 atoms): 97 to 253 s each on 16 vCPUs (AMD EPYC, Intel Xeon).", "r²SCAN optical spectrum in VASP, 4 runs (98 to 103 atoms): 436 to 780 s each on 16 vCPUs (AMD EPYC, Intel Xeon).", "r²SCAN response to a field in VASP (again, by damped steps, as the Born charges had missed their sum rule), 3 runs (98 to 103 atoms): 1,012 to 1,876 s each on 16 vCPUs (AMD EPYC, Intel Xeon)."]}